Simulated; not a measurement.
{"formula": "CsTlBr4", "space_group": "P2_12_12_1", "property": "electric field gradients and quadrupole couplings", "method": {"name": "r²SCAN+rVV10", "program": "dft", "known_error": "In our tests on 74 crystals, 83 quadrupole couplings of various elements lay typically 10% from the measured ones, and within 25% four times in five, though small ones can be far off."}, "notes": ["The gradients are for atoms at rest. Vzz is the tensor's principal value of largest size. A coupling is the size of eQVzz/h, for the isotope's tabulated quadrupole moment Q (Stone, IAEA, INDC(NDS)-0833, 2021). A site's number counts its element's sites in the structure's order.", "Spin–orbit coupling is left out, which can move the gradients at and beside Tl. In our tests it moved some heavy elements' by next to nothing, and Bi's in Bi₂Se₃ by over half.", "We haven't compared a gradient at Tl with measurement, so the known error doesn't cover it.", "The remaining notes are on the crystal's structure and ground state.", "The gap of a halide in r²SCAN+rVV10 is typically 25 to 35% too narrow, by our tests."], "values": {"sites": {"Cs": {"Vzz_1e21_V_per_m2": 1.69, "asymmetry": 0.79, "isotope": "133Cs", "quadrupole_coupling_size_MHz": 0.14, "highest_NQR_line_MHz": 0.028}, "Tl": {"Vzz_1e21_V_per_m2": -7.72, "asymmetry": 0.13}, "Br1": {"Vzz_1e21_V_per_m2": 39.9, "asymmetry": 0.09, "Vzz_axis": "towards a neighbouring Tl", "isotope": "79Br", "quadrupole_coupling_size_MHz": 298, "highest_NQR_line_MHz": 149}, "Br2": {"Vzz_1e21_V_per_m2": 47.8, "asymmetry": 0.13, "Vzz_axis": "towards a neighbouring Tl", "isotope": "79Br", "quadrupole_coupling_size_MHz": 357, "highest_NQR_line_MHz": 179}, "Br3": {"Vzz_1e21_V_per_m2": 44.7, "asymmetry": 0.07, "Vzz_axis": "towards a neighbouring Tl", "isotope": "79Br", "quadrupole_coupling_size_MHz": 333, "highest_NQR_line_MHz": 167}, "Br4": {"Vzz_1e21_V_per_m2": 41.0, "asymmetry": 0.02, "Vzz_axis": "towards a neighbouring Tl", "isotope": "79Br", "quadrupole_coupling_size_MHz": 306, "highest_NQR_line_MHz": 153}}}, "structure": {"cell": {"a": 6.71, "b": 7.519, "c": 17.479}, "sites": [["Cs", "4a", 0.0909, 0.0413, 0.3674], ["Tl", "4a", 0.0826, 0.033, 0.6308], ["Br", "4a", 0.042, 0.0371, 0.1575], ["Br", "4a", 0.0815, 0.3022, 0.9574], ["Br", "4a", 0.0808, 0.6046, 0.7382], ["Br", "4a", 0.0891, 0.3263, 0.5507]], "relaxed_in": "r²SCAN+rVV10", "starting_structure": "a calculated one from the Materials Project"}, "ground_state": {"method": "r²SCAN+rVV10", "program": "dft", "energy_above_hull_meV_per_atom": 4, "magnetic_order": "none"}, "notes_on_the_results": {"notes": ["By Löwdin's projections, Br2's p orbital along the axis of Vzz holds 1.50 electrons, and the two across it 1.89 each on average; Br3's p orbital along the axis of Vzz holds 1.52 electrons, and the two across it 1.89 each on average; Br4's p orbital along the axis of Vzz holds 1.54 electrons, and the two across it 1.88 each on average. These counts move charge from anions to cations, so they compare only between sites with like neighbours, and to about 0.03 electron. In our tests such counts followed large changes of a gradient, but not always those of about 10%."]}, "run_times": {"this_property": ["r²SCAN+rVV10 single point with electric field gradients (24 atoms, 48 k-points): 20 s on 16 vCPUs (AMD EPYC).", "r²SCAN+rVV10 single point (24 atoms, 48 k-points): 30 s on 16 vCPUs (AMD EPYC).", "Together these used 13 vCPU-minutes."]}}